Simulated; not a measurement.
{"formula": "Zr2N2Se", "space_group": "P6_3/mmc", "property": "refractive index and optical absorption", "method": {"name": "r²SCAN by independent particles, moved to HSE06's gap, without excitons, local fields, phonons or spin–orbit coupling", "program": "dft", "known_error": "In our tests on 54 crystals with direct gaps over 1.2 eV, it missed the refractive index measured below the gap by 3% on average, while Abbe numbers were about a quarter too high, and absorption near the edge was often only half the measured."}, "notes": ["The onsets share the error of HSE06's gap. In our tests on 150 semiconductors to which it gave 1 to 4 eV, HSE06 missed the measured gap by 0.3 eV on average, and was up to about 1 eV too narrow in ionic ones."], "caution": "Some of these results are doubtful; see the notes after them.", "structure": {"cell": {"a": 3.653, "c": 13.259}, "sites": [["Zr", "4f", "1/3", "2/3", 0.0982], ["N", "4f", "1/3", "2/3", 0.5658], ["Se", "2b", 0, 0, 0.25]], "relaxed_in": "r²SCAN", "starting_structure": "a calculated one from the Materials Project"}, "values": {"refractive_index_at_long_wavelengths": 2.92, "electronic_permittivity": 8.54, "refractive_index_at_589_nm": 3.14, "refractive_index_at_589_nm_by_polarisation": {"across c": 3.11, "along c": 3.2}, "birefringence_at_long_wavelengths": 0.09, "birefringence_at_589_nm": 0.098, "abbe_number": null, "onset_of_direct_absorption_at_1_per_μm_eV": 3.07, "onset_above_band_gap_eV": 1.92, "onset_of_direct_absorption_at_10_per_μm_eV": 3.25, "direct_absorption_at_589_nm_per_μm": 0, "efficiency_of_an_ideal_solar_cell_0.5_μm_thick_by_direct_absorption_percent": 1.3}, "ground_state": {"method": "r²SCAN", "program": "dft", "energy_above_hull_meV_per_atom": 0, "magnetic_order": "none"}, "notes_on_the_results": {"notes": ["Every transition is moved up by 0.63 eV, which makes the least direct gap 2.49 eV, as in HSE06. The band gap in HSE06 is 1.15 eV, and without phonons nothing is absorbed between the two.", "The transition across r²SCAN's least direct gap, at K, is weak: its Kane energy 2|p|²/m is 0.02 eV, as a mean over polarisations (0.00 across c and 0.07 along c). The first transition at that point whose mean Kane energy is 1 eV or more lies 1.81 eV higher.", "Direct absorption that is under 1 per μm, but can still matter in a thick piece, begins at the least direct gap of 2.49 eV.", "Some polarisation reaches 1 per μm at 3.06 eV, and at 3.23 eV all of them do, a spread of 0.17 eV. By axis, it is first reached at 3.06 eV across c and 3.23 eV along c.", "Up to 9 eV, the mean ε₂, smoothed, has peaks of 12 at 4.8 eV, 14 at 5.6 eV and 11 at 7.4 eV.", "The mean index rises by 0.2004 from 656 to 486 nm, for an Abbe number of 10.7, which doesn't count, since the crystal absorbs at or near those wavelengths.", "Sunlight (AM1.5G) offers 42.2 mA/cm² above the band gap of 1.15 eV, of which a film 500 nm thick on a mirror, with no reflection at its front, absorbs 1.8. With only the radiative loss of a perfect absorber with that gap, a film's efficiency would be 1.3%. That counts only direct absorption. With so indirect a gap a real film also absorbs with a phonon's help, as silicon does, and could be far more efficient.", "The remaining notes are on the crystal's structure and ground state.", "Learned potentials relaxed some other structures of this formula and put them higher, and DFT didn't calculate them, so one may still be lower.", "At its size, the gap in r²SCAN is typically 20 to 40% too narrow, by our tests, and can be under half the real one."]}, "run_times": {"this_property": ["HSE06 single point with band energies (10 atoms, 128 k-points, bands at 1 k-point): 44 s on 16 vCPUs (AMD EPYC).", "r²SCAN single point with independent-particle optics, 2 runs (10 atoms, 300 k-points): 15 s (1 k-point for the optics, 36 empty bands) and 4.7 min (53 empty bands) on 4 vCPUs (AMD EPYC).", "Together these used 32 vCPU-minutes."]}}